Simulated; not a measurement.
{"material": "Ag(111) on Mg₂SiO₄(100) (olivine structure)", "family": "metal films on oxides and halides", "design": {"metal": "Ag(111)", "substrate": "Mg2SiO4(100)"}, "interface": "Ag(111) on Mg₂SiO₄(100) (olivine structure)", "metal_structure": "fcc", "model": "A clean film on a clean face, at 0 K. It is strained to a common cell with at least six of its atoms to a layer, and never to a smaller one or a multiple of that, even where the two lattices match, so it usually meets the face at many different sites. The work of adhesion is the work to part them, or twice the metal's surface energy if that is less. The contact angle follows from it by the Young–Dupré equation.", "method": "r²SCAN+rVV10 with PAW at 450 eV, in the DFT code. The learned potential PET-MAD searched for the face's reconstruction and the film's placing, and DFT relaxed the lowest that it found, with the ceramic's lower half held and the film's outer layers rigid. There is no dipole correction. Each material's crystal and surface energy, and an insulator's band edges, were calculated once beforehand, and aren't among this design's timed runs.", "check_against_measurements": {"summary": "The work of adhesion was compared with published wetting, mostly read at second hand (Harding 1970, Ogino 1973, Li 1992, Gladkikh 2015, and others). Nearly all is of liquid drops, whose works were divided by 0.78, the median ratio of the liquids' measured tensions to the calculated surface energies. On 46 pairs, changes were 0.73 J/m² off, against 0.84 for predicting none, but changes of substrate alone were no better than predicting none, and Fe, Co and Ni on silica came out about 1 J/m² too low. So the least change is supported only for a change of metal. A single contact angle, fitted to all pairs, does better, at 0.60. Pairs that reacted in the laboratory were left out, though some are allowed here, such as Ti on MgO. The angle was not scored, and the height and the barrier are unchecked. Three pairs that were found later, on Y₂O₃ and BaTiO₃, were missed by 0.4 to 0.6 J/m², and leave those figures nearly as they are. Only 16 of the listed crystals were compared, so the rest are unchecked, as are films of Sb, Bi and compounds.", "properties": {"work of adhesion": {"bar": "missed, with an error in a change of 0.73 J/m² where at most 0.45 was allowed, and 73% of signs right where 80% were needed", "least_change_taken_as_resolved": "0.8 J/m²"}}, "failed": {"a work of adhesion's change between two substrates": "an error in a change of 0.68 J/m², against a bar of 0.45 and 0.60 for predicting no change"}}, "work_of_adhesion_J_per_m2": 0.74, "work_to_part_J_per_m2": 0.74, "work_to_part_before_sides_relax_J_per_m2": 0.83, "work_to_part_by_PET_MAD_J_per_m2": 0.47, "given_back_as_sides_relax_J_per_m2": {"film": 0.05, "ceramic": 0.05}, "contact_angle_degrees": 114, "metal_surface_energy_J_per_m2": 1.24, "ceramic_surface_energy_mean_of_both_faces_J_per_m2": 1.37, "first_layer_above_highest_ceramic_atom_angstrom": 2.31, "first_layer_to_nearest_ceramic_atom": {"Ag–Mg": {"least_angstrom": 2.62, "mean_angstrom": 3.15, "film_atoms": 15, "film_atoms_near_the_least": 7, "near_means_within_angstrom": 0.35}, "Ag–O": {"least_angstrom": 2.58, "mean_angstrom": 3.03, "film_atoms": 15, "film_atoms_near_the_least": 7, "near_means_within_angstrom": 0.35}, "Ag–Si": {"least_angstrom": 3.29, "mean_angstrom": 3.93, "film_atoms": 15, "film_atoms_near_the_least": 5, "near_means_within_angstrom": 0.35}}, "in_the_top_angstrom_of_a_cell_of_the_bare_face": "1 Mg, 2 O and 1 Si", "area_angstrom2": 113.0, "film_principal_strains": [0.059, -0.011], "angle_as_laid_between_film_shortest_in_plane_bond_and_face_shortest_repeat_degrees": 7.9, "k_mesh": [4, 2, 1], "electron_barrier_with_HSE06_edges_eV": 3.69, "ceramic_HSE06_gap_on_its_mesh_eV": 6.75, "barrier_range_over_the_middle_atoms_eV": 0.27, "barrier_definition": "The bulk's HSE06 conduction edge, lined up on the electrostatic potential at the slab's middle atoms, less the slab's r²SCAN+rVV10 Fermi level. The range is the span of those atoms' line-ups. That span is between single sites of a thin, relaxed slab, and isn't the mean's error. In 173 test designs the innermost atoms alone moved the mean by at most about 0.25 eV.", "bulk_HSE06_and_r2SCAN_edges_seconds_on_16_CPUs": 66, "crystals": ["Mg₂SiO₄ is indexed in Pnma, with a = 10.146 Å, b = 5.956 Å, c = 4.743 Å, as DFT relaxed it. It started from the Crystallography Open Database's entry 9014297, which PET-MAD relaxed first."], "structure_relaxed_by_PET_MAD": {"cell_angstrom": [[-5.956, 4.743, 0.0], [-11.911, -9.486, 0.0], [0.0, 0.0, 29.357]], "elements": ["Mg", "Mg", "Mg", "Mg", "O", "O", "O", "O", "O", "O", "O", "O", "Si", "Si", "Si", "Si", "O", "O", "O", "O", "O", "O", "O", "O", "Mg", "Mg", "Mg", "Mg", "Mg", "Mg", "Mg", "Mg", "O", "O", "O", "O", "O", "O", "O", "O", "Si", "Si", "Si", "Si", "O", "O", "O", "O", "O", "O", "O", "O", "Mg", "Mg", "Mg", "Mg", "Mg", "Mg", "Mg", "Mg", "O", "O", "O", "O", "O", "O", "O", "O", "Si", "Si", "Si", "Si", "O", "O", "O", "O", "O", "O", "O", "O", "Mg", "Mg", "Mg", "Mg", "Mg", "Mg", "Mg", "Mg", "O", "O", "O", "O", "O", "O", "O", "O", "Si", "Si", "Si", "Si", "O", "O", "O", "O", "O", "O", "O", "O", "Mg", "Mg", "Mg", "Mg", "Ag", "Ag", "Ag", "Ag", "Ag", "Ag", "Ag", "Ag", "Ag", "Ag", "Ag", "Ag", "Ag", "Ag", "Ag", "Ag", "Ag", "Ag", "Ag", "Ag", "Ag", "Ag", "Ag", "Ag", "Ag", "Ag", "Ag", "Ag", "Ag", "Ag", "Ag", "Ag", "Ag", "Ag", "Ag", "Ag", "Ag", "Ag", "Ag", "Ag", "Ag", "Ag", "Ag", "Ag", "Ag", "Ag", "Ag", "Ag", "Ag", "Ag", "Ag", "Ag", "Ag", "Ag", "Ag", "Ag", "Ag", "Ag", "Ag", "Ag"], "positions_angstrom": [[-7.447, -2.17, 5.5], [-13.403, -2.17, 5.5], [-13.403, -6.914, 5.5], [-7.447, 2.573, 5.5], [-9.093, -1.334, 5.678], [-9.093, -6.077, 5.678], [-15.049, -6.077, 5.678], [-3.137, -1.334, 5.678], [-11.757, -1.334, 5.678], [-11.757, -6.078, 5.678], [-5.801, 3.409, 5.678], [-5.801, -1.334, 5.678], [-10.425, -1.987, 6.356], [-10.425, -6.73, 6.356], [-4.469, 2.757, 6.356], [-4.469, -1.987, 6.356], [-10.424, -3.578, 6.511], [-16.38, -3.578, 6.511], [-4.469, 1.166, 6.511], [-10.424, 1.166, 6.511], [-7.447, -3.488, 6.859], [-13.402, -3.488, 6.859], [-13.402, -8.232, 6.859], [-7.447, 1.255, 6.859], [-11.864, 0.024, 7.341], [-11.864, -4.72, 7.341], [-17.819, -4.72, 7.341], [-5.908, 0.024, 7.341], [-8.986, -4.72, 7.342], [-14.941, -4.72, 7.342], [-3.03, 0.024, 7.342], [-8.986, 0.024, 7.342], [-10.424, -1.28, 7.875], [-10.424, -6.024, 7.875], [-4.469, 3.463, 7.875], [-4.469, -1.28, 7.875], [-7.446, -1.132, 8.245], [-7.446, -5.875, 8.245], [-13.402, -5.875, 8.245], [-1.491, -1.132, 8.245], [-7.446, -2.739, 8.363], [-13.402, -2.739, 8.363], [-13.402, -7.482, 8.363], [-7.446, 2.004, 8.363], [-8.743, -3.445, 9.05], [-14.699, -3.445, 9.05], [-2.788, 1.299, 9.05], [-8.743, 1.299, 9.05], [-6.149, -3.444, 9.05], [-12.104, -3.444, 9.05], [-12.104, -8.188, 9.05], [-6.149, 1.299, 9.05], [-10.422, -2.413, 9.618], [-10.422, -7.156, 9.618], [-4.467, 2.33, 9.618], [-4.467, -2.413, 9.618], [-7.445, -0.043, 10.213], [-7.45, -4.785, 10.215], [-13.402, -4.78, 10.221], [-1.485, -0.038, 10.218], [-9.13, -1.073, 10.757], [-9.133, -5.812, 10.757], [-15.077, -5.816, 10.754], [-3.164, -1.074, 10.751], [-11.724, -1.073, 10.758], [-11.725, -5.814, 10.756], [-5.757, 3.671, 10.75], [-5.759, -1.071, 10.751], [-10.427, -0.363, 11.451], [-10.43, -5.103, 11.453], [-16.373, -5.105, 11.447], [-4.461, -0.365, 11.448], [-10.434, -3.492, 11.536], [-10.422, -8.238, 11.529], [-4.456, 1.244, 11.528], [-4.465, -3.496, 11.535], [-7.447, -3.658, 11.925], [-13.41, -3.666, 11.955], [-1.487, 1.079, 11.946], [-7.433, 1.084, 11.925], [-5.992, -2.358, 12.468], [-11.95, -2.359, 12.497], [-11.947, -7.1, 12.481], [-5.972, 2.377, 12.471], [-8.908, -2.354, 12.482], [-14.868, -2.361, 12.485], [-14.857, -7.113, 12.482], [-8.884, 2.387, 12.464], [-10.427, -1.092, 12.956], [-10.432, -5.846, 12.95], [-16.372, -5.85, 12.943], [-4.458, -1.116, 12.941], [-7.444, -1.219, 13.301], [-13.411, -1.225, 13.309], [-13.415, -5.977, 13.322], [-7.422, 3.511, 13.304], [-7.461, -4.374, 13.435], [-13.417, -4.385, 13.465], [-1.474, 0.358, 13.456], [-7.423, 0.374, 13.439], [-8.806, -3.72, 14.093], [-14.761, -3.732, 14.14], [-2.816, 0.984, 14.147], [-8.756, 1.04, 14.12], [-6.127, -3.72, 14.122], [-12.078, -3.74, 14.147], [-12.045, -8.462, 14.127], [-6.07, 1.008, 14.101], [-10.431, -4.652, 14.463], [-16.386, -4.685, 14.47], [-4.456, 0.046, 14.47], [-10.417, 0.138, 14.44], [-15.028, -3.613, 16.804], [-18.196, 0.171, 16.825], [-15.458, -0.809, 16.943], [-17.527, -5.53, 16.926], [-20.74, -1.716, 16.768], [-17.855, -2.674, 16.688], [-19.968, -7.423, 16.666], [-23.156, -3.602, 16.915], [-20.335, -4.557, 16.809], [-22.23, -9.373, 17.092], [-25.43, -5.526, 16.82], [-22.668, -6.454, 16.86], [-24.554, -11.199, 16.777], [-27.75, -7.417, 16.832], [-24.941, -8.36, 16.727], [-16.264, -2.353, 19.159], [-13.457, -3.255, 19.139], [-16.619, 0.516, 19.198], [-18.648, -4.175, 19.144], [-15.815, -5.153, 19.17], [-19.015, -1.365, 19.086], [-20.978, -6.103, 19.141], [-18.264, -7.046, 19.188], [-21.408, -3.249, 19.165], [-23.396, -7.996, 19.214], [-20.531, -8.921, 19.206], [-23.774, -5.164, 19.199], [-25.705, -9.886, 19.152], [-22.994, -10.916, 19.236], [-26.139, -7.059, 19.145], [-17.362, -1.0, 21.504], [-14.583, -1.948, 21.504], [-11.804, -2.897, 21.504], [-19.744, -2.897, 21.504], [-16.965, -3.845, 21.504], [-14.186, -4.794, 21.504], [-22.127, -4.794, 21.504], [-19.347, -5.743, 21.504], [-16.568, -6.691, 21.504], [-24.509, -6.691, 21.504], [-21.73, -7.64, 21.504], [-18.95, -8.589, 21.504], [-26.891, -8.589, 21.504], [-24.112, -9.537, 21.504], [-21.333, -10.486, 21.504], [-15.245, -3.529, 23.857], [-18.421, 0.265, 23.857], [-15.642, -0.683, 23.857], [-17.627, -5.426, 23.857], [-20.803, -1.632, 23.857], [-18.024, -2.58, 23.857], [-20.009, -7.324, 23.857], [-23.186, -3.529, 23.857], [-20.406, -4.478, 23.857], [-22.391, -9.221, 23.857], [-25.568, -5.426, 23.857], [-22.788, -6.375, 23.857], [-24.774, -11.118, 23.857], [-27.95, -7.324, 23.857], [-25.171, -8.272, 23.857]]}, "structure_relaxed_by_DFT": {"cell_angstrom": [[-5.956, 4.743, 0.0], [-11.911, -9.486, 0.0], [0.0, 0.0, 29.357]], "elements": ["Mg", "Mg", "Mg", "Mg", "O", "O", "O", "O", "O", "O", "O", "O", "Si", "Si", "Si", "Si", "O", "O", "O", "O", "O", "O", "O", "O", "Mg", "Mg", "Mg", "Mg", "Mg", "Mg", "Mg", "Mg", "O", "O", "O", "O", "O", "O", "O", "O", "Si", "Si", "Si", "Si", "O", "O", "O", "O", "O", "O", "O", "O", "Mg", "Mg", "Mg", "Mg", "Mg", "Mg", "Mg", "Mg", "O", "O", "O", "O", "O", "O", "O", "O", "Si", "Si", "Si", "Si", "O", "O", "O", "O", "O", "O", "O", "O", "Mg", "Mg", "Mg", "Mg", "Mg", "Mg", "Mg", "Mg", "O", "O", "O", "O", "O", "O", "O", "O", "Si", "Si", "Si", "Si", "O", "O", "O", "O", "O", "O", "O", "O", "Mg", "Mg", "Mg", "Mg", "Ag", "Ag", "Ag", "Ag", "Ag", "Ag", "Ag", "Ag", "Ag", "Ag", "Ag", "Ag", "Ag", "Ag", "Ag", "Ag", "Ag", "Ag", "Ag", "Ag", "Ag", "Ag", "Ag", "Ag", "Ag", "Ag", "Ag", "Ag", "Ag", "Ag", "Ag", "Ag", "Ag", "Ag", "Ag", "Ag", "Ag", "Ag", "Ag", "Ag", "Ag", "Ag", "Ag", "Ag", "Ag", "Ag", "Ag", "Ag", "Ag", "Ag", "Ag", "Ag", "Ag", "Ag", "Ag", "Ag", "Ag", "Ag", "Ag", "Ag"], "positions_angstrom": [[-7.447, -2.17, 5.5], [-13.403, -2.17, 5.5], [-13.403, -6.914, 5.5], [-7.447, 2.573, 5.5], [-9.093, -1.334, 5.678], [-9.093, -6.077, 5.678], [-15.049, -6.077, 5.678], [-3.137, -1.334, 5.678], [-11.757, -1.334, 5.678], [-11.757, -6.078, 5.678], [-5.801, 3.409, 5.678], [-5.801, -1.334, 5.678], [-10.425, -1.987, 6.356], [-10.425, -6.73, 6.356], [-4.469, 2.757, 6.356], [-4.469, -1.987, 6.356], [-10.424, -3.578, 6.511], [-16.38, -3.578, 6.511], [-4.469, 1.166, 6.511], [-10.424, 1.166, 6.511], [-7.447, -3.488, 6.859], [-13.402, -3.488, 6.859], [-13.402, -8.232, 6.859], [-7.447, 1.255, 6.859], [-11.864, 0.024, 7.341], [-11.864, -4.72, 7.341], [-17.819, -4.72, 7.341], [-5.908, 0.024, 7.341], [-8.986, -4.72, 7.342], [-14.941, -4.72, 7.342], [-3.03, 0.024, 7.342], [-8.986, 0.024, 7.342], [-10.424, -1.28, 7.875], [-10.424, -6.024, 7.875], [-4.469, 3.463, 7.875], [-4.469, -1.28, 7.875], [-7.446, -1.132, 8.245], [-7.446, -5.875, 8.245], [-13.402, -5.875, 8.245], [-1.491, -1.132, 8.245], [-7.446, -2.739, 8.363], [-13.402, -2.739, 8.363], [-13.402, -7.482, 8.363], [-7.446, 2.004, 8.363], [-8.743, -3.445, 9.05], [-14.699, -3.445, 9.05], [-2.788, 1.299, 9.05], [-8.743, 1.299, 9.05], [-6.149, -3.444, 9.05], [-12.104, -3.444, 9.05], [-12.104, -8.188, 9.05], [-6.149, 1.299, 9.05], [-10.422, -2.413, 9.618], [-10.422, -7.156, 9.618], [-4.467, 2.33, 9.618], [-4.467, -2.413, 9.618], [-7.444, -0.039, 10.194], [-7.448, -4.784, 10.192], [-13.402, -4.78, 10.198], [-1.484, -0.038, 10.196], [-9.125, -1.072, 10.76], [-9.128, -5.813, 10.764], [-15.075, -5.815, 10.759], [-3.161, -1.074, 10.756], [-11.726, -1.073, 10.76], [-11.728, -5.814, 10.763], [-5.763, 3.671, 10.758], [-5.763, -1.071, 10.759], [-10.426, -0.367, 11.446], [-10.428, -5.107, 11.45], [-16.375, -5.108, 11.446], [-4.46, -0.369, 11.446], [-10.433, -3.497, 11.548], [-10.424, -8.242, 11.544], [-4.455, 1.24, 11.543], [-4.465, -3.501, 11.554], [-7.443, -3.662, 11.932], [-13.41, -3.668, 11.963], [-1.488, 1.077, 11.956], [-7.436, 1.079, 11.938], [-5.996, -2.355, 12.459], [-11.954, -2.358, 12.47], [-11.95, -7.097, 12.464], [-5.976, 2.378, 12.462], [-8.901, -2.354, 12.464], [-14.865, -2.359, 12.473], [-14.855, -7.108, 12.464], [-8.88, 2.389, 12.452], [-10.427, -1.105, 12.949], [-10.431, -5.852, 12.95], [-16.373, -5.857, 12.943], [-4.456, -1.125, 12.94], [-7.444, -1.222, 13.319], [-13.408, -1.229, 13.317], [-13.415, -5.98, 13.327], [-7.42, 3.514, 13.317], [-7.462, -4.377, 13.436], [-13.417, -4.387, 13.467], [-1.473, 0.363, 13.461], [-7.423, 0.372, 13.448], [-8.799, -3.715, 14.105], [-14.758, -3.734, 14.151], [-2.809, 0.988, 14.17], [-8.748, 1.043, 14.147], [-6.136, -3.724, 14.145], [-12.086, -3.743, 14.168], [-12.051, -8.451, 14.143], [-6.072, 1.012, 14.113], [-10.426, -4.645, 14.433], [-16.391, -4.681, 14.442], [-4.452, 0.05, 14.438], [-10.416, 0.138, 14.398], [-15.008, -3.627, 16.715], [-18.196, 0.148, 16.74], [-15.439, -0.838, 16.867], [-17.517, -5.56, 16.854], [-20.714, -1.735, 16.698], [-17.881, -2.708, 16.604], [-19.96, -7.441, 16.566], [-23.167, -3.621, 16.833], [-20.329, -4.575, 16.719], [-22.216, -9.396, 17.019], [-25.422, -5.552, 16.742], [-22.66, -6.476, 16.793], [-24.542, -11.224, 16.698], [-27.729, -7.444, 16.757], [-24.929, -8.374, 16.617], [-16.266, -2.369, 19.041], [-13.449, -3.253, 19.03], [-16.611, 0.505, 19.07], [-18.648, -4.178, 19.03], [-15.809, -5.153, 19.045], [-19.016, -1.374, 18.99], [-20.975, -6.111, 19.026], [-18.274, -7.057, 19.072], [-21.408, -3.252, 19.048], [-23.397, -8.005, 19.089], [-20.525, -8.919, 19.087], [-23.777, -5.172, 19.08], [-25.697, -9.885, 19.038], [-22.993, -10.936, 19.114], [-26.13, -7.069, 19.036], [-17.372, -0.986, 21.352], [-14.593, -1.935, 21.352], [-11.814, -2.883, 21.352], [-19.754, -2.883, 21.352], [-16.975, -3.832, 21.352], [-14.196, -4.78, 21.352], [-22.137, -4.78, 21.352], [-19.357, -5.729, 21.352], [-16.578, -6.678, 21.352], [-24.519, -6.678, 21.352], [-21.74, -7.626, 21.352], [-18.96, -8.575, 21.352], [-26.901, -8.575, 21.352], [-24.122, -9.524, 21.352], [-21.343, -10.472, 21.352], [-15.254, -3.516, 23.705], [-18.431, 0.279, 23.705], [-15.652, -0.67, 23.705], [-17.637, -5.413, 23.705], [-20.813, -1.618, 23.705], [-18.034, -2.567, 23.705], [-20.019, -7.31, 23.705], [-23.195, -3.516, 23.705], [-20.416, -4.464, 23.705], [-22.401, -9.208, 23.705], [-25.578, -5.413, 23.705], [-22.798, -6.362, 23.705], [-24.784, -11.105, 23.705], [-27.96, -7.31, 23.705], [-25.181, -8.259, 23.705]]}, "run_times": ["search of a film's placings with PET-MAD (172 atoms): 66 s on 16 vCPUs (AMD EPYC).", "r²SCAN+rVV10 relaxation of a slab, 5 runs (60 to 172 atoms): 68 to 615 s each on 16 vCPUs (AMD EPYC).", "r²SCAN+rVV10 levels of a slab (172 atoms): 144 s on 16 vCPUs (AMD EPYC)."]}